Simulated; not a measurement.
{"material": "amorphous Ta₀.₉Sc₀.₁O₂.₀₆N₀.₂₃ on GaN", "family": "amorphous insulators on GaN and silicon carbide", "design": {"channel": "GaN", "host": "Ta", "guest": "Sc", "share": 0.1, "nitrogen": 0.1}, "what": "one periodic stack of amorphous Ta₀.₉Sc₀.₁O₂.₀₆N₀.₂₃ and GaN(0001), with two interfaces", "formula": "Ga120Sc3Ta29H18N128O74", "method": "Quenched from the melt with the learned potential PET-MAD, and partly relaxed in r²SCAN with the channel's inner planes held. The barriers use this stack's line-up, HSE06 edges for the channel, and dielectric-dependent PBE0 edges for the vibrating glass. The channel is two mirrored halves, whose backs are capped with hydrogen and face each other across a gap.", "check_against_measurements": {"summary": "Barriers for holes were compared with 18 photoemission values from three groups, mostly of simple oxides on GaN. A change of insulator within one group's values was 0.63 eV off, against 1.03 eV for predicting no change, but among the metal oxides alone it was hardly better than predicting no change. Barriers for electrons failed the same check (1.6 eV off, no better than no change), and oxynitrides, the interface's own dipole and the other properties are unchecked.", "properties": {"barrier for holes": {"bar": "missed, with an error in a change of 0.63 eV, where 0.5 was allowed and predicting no change gives 1.03", "least_change_taken_as_resolved": "0.65 eV"}}, "failed": {"barrier for electrons": "an error in a change of 1.63 eV, against a bar of 0.50 and 1.60 for predicting no change"}}, "known_limit": "Against 12 measured cases on GaN and SiC, ten of this method's conduction edges were within about 0.8 eV, as often high as low. MgO's was about 3 eV too low, and that of an oxide of Al and Ti 1.5 eV too high. So a change in the barrier for electrons between insulators was no better than predicting none.", "caveats": ["By our own rule, a cell is partly crystallised if its cations' strongest Bragg peak is over half a perfect crystal's. Glassy ones have 0.15 to 0.4 of it, and some lie between.", "The hybrid's gaps of these glasses can miss those of real films by about 2 eV either way. Silica's is 9.9 eV against a measured 8.9 (Afanas'ev and Stesmans, 2000), and MgO's barriers on GaN are 2.3 eV for holes and 0.1 for electrons, against a measured 1.2 and 2.8 (Supardan and colleagues, 2019)."], "against_photoemission": "This very pair wasn't compared. In the check's Ta₂O₅ on GaN, the insulator's conduction edge over the channel's valence edge is 0.78 eV above one group's measured value, and the barrier for holes is 0.44 eV above one group's measured value. Nitrogen moves the valence edge, and this design may miss by another amount.", "quench_ps": 13.8, "partly_crystallised": false, "strongest_bragg_peak_of_the_cations": 0.217, "barriers_ev": {"electrons": 1.164, "holes": 0.635}, "r2scan_gap_at_one_k_point_ev": 1.976, "largest_force_left_ev_angstrom": 0.534, "structure_from_learned_potential": {"lattice_angstrom": [[9.567, 5.524, 0.0], [-9.567, 5.524, 0.0], [0.0, 0.0, 46.363]], "sites_fractional": [["Ga", 0.0043, 0.5024, 0.6054], ["Ga", 0.1722, 0.8338, 0.6058], ["Ga", 0.0093, 0.0024, 0.6063], ["Ga", 0.1797, 0.3368, 0.6034], ["Ga", 0.3422, 0.6723, 0.6084], ["Ga", 0.3405, 0.1672, 0.6037], ["Ga", 0.5039, 0.5063, 0.6034], ["Ga", 0.6707, 0.8362, 0.6055], ["Ga", 0.5031, 0.9978, 0.6021], ["Ga", 0.6687, 0.3354, 0.6046], ["Ga", 0.8333, 0.6654, 0.6062], ["Ga", 0.8384, 0.1673, 0.599], ["N", 0.1724, 0.6669, 0.5926], ["N", 0.3358, 0.9987, 0.5897], ["N", 0.1727, 0.1669, 0.5906], ["N", 0.3376, 0.5065, 0.5907], ["N", 0.5048, 0.8326, 0.5901], ["N", 0.5034, 0.3371, 0.5906], ["N", 0.6726, 0.6725, 0.5908], ["N", 0.8418, 0.002, 0.5917], ["N", 0.6724, 0.17, 0.5912], ["N", 0.8376, 0.5005, 0.5914], ["N", 0.0026, 0.8324, 0.5931], ["N", 0.0075, 0.3348, 0.5922], ["Ga", 0.1687, 0.6674, 0.55], ["Ga", 0.3327, 0.9994, 0.5485], ["Ga", 0.1673, 0.1662, 0.5489], ["Ga", 0.3345, 0.5022, 0.549], ["Ga", 0.5, 0.8318, 0.5489], ["Ga", 0.4999, 0.3338, 0.5488], ["Ga", 0.6677, 0.6677, 0.5491], ["Ga", 0.8342, 0.9982, 0.5487], ["Ga", 0.6661, 0.1673, 0.5482], ["Ga", 0.834, 0.5006, 0.5494], ["Ga", 0.0004, 0.8328, 0.55], ["Ga", 0.0024, 0.3352, 0.5486], ["N", 0.0, 0.5, 0.5353], ["N", 0.1667, 0.8333, 0.5353], ["N", 0.0, 0.0, 0.5353], ["N", 0.1667, 0.3333, 0.5353], ["N", 0.3333, 0.6667, 0.5353], ["N", 0.3333, 0.1667, 0.5353], ["N", 0.5, 0.5, 0.5353], ["N", 0.6667, 0.8333, 0.5353], ["N", 0.5, 0.0, 0.5353], ["N", 0.6667, 0.3333, 0.5353], ["N", 0.8333, 0.6667, 0.5353], ["N", 0.8333, 0.1667, 0.5353], ["Ga", 0.0, 0.5, 0.4931], ["Ga", 0.1667, 0.8333, 0.4931], ["Ga", 0.0, 0.0, 0.4931], ["Ga", 0.1667, 0.3333, 0.4931], ["Ga", 0.3333, 0.6667, 0.4931], ["Ga", 0.3333, 0.1667, 0.4931], ["Ga", 0.5, 0.5, 0.4931], ["Ga", 0.6667, 0.8333, 0.4931], ["Ga", 0.5, 0.0, 0.4931], ["Ga", 0.6667, 0.3333, 0.4931], ["Ga", 0.8333, 0.6667, 0.4931], ["Ga", 0.8333, 0.1667, 0.4931], ["N", 0.1667, 0.6667, 0.4793], ["N", 0.3333, 1.0, 0.4793], ["N", 0.1667, 0.1667, 0.4793], ["N", 0.3333, 0.5, 0.4793], ["N", 0.5, 0.8333, 0.4793], ["N", 0.5, 0.3333, 0.4793], ["N", 0.6667, 0.6667, 0.4793], ["N", 0.8333, 1.0, 0.4793], ["N", 0.6667, 0.1667, 0.4793], ["N", 0.8333, 0.5, 0.4793], ["N", 0.0, 0.8333, 0.4793], ["N", 1.0, 0.3333, 0.4793], ["Ga", 0.1667, 0.6667, 0.4371], ["Ga", 0.3333, 1.0, 0.4371], ["Ga", 0.1667, 0.1667, 0.4371], ["Ga", 0.3333, 0.5, 0.4371], ["Ga", 0.5, 0.8333, 0.4371], ["Ga", 0.5, 0.3333, 0.4371], ["Ga", 0.6667, 0.6667, 0.4371], ["Ga", 0.8333, 1.0, 0.4371], ["Ga", 0.6667, 0.1667, 0.4371], ["Ga", 0.8333, 0.5, 0.4371], ["Ga", 0.0, 0.8333, 0.4371], ["Ga", 1.0, 0.3333, 0.4371], ["N", 0.0, 0.5, 0.4233], ["N", 0.1667, 0.8333, 0.4233], ["N", 0.0, 0.0, 0.4233], ["N", 0.1667, 0.3333, 0.4233], ["N", 0.3333, 0.6667, 0.4233], ["N", 0.3333, 0.1667, 0.4233], ["N", 0.5, 0.5, 0.4233], ["N", 0.6667, 0.8333, 0.4233], ["N", 0.5, 0.0, 0.4233], ["N", 0.6667, 0.3333, 0.4233], ["N", 0.8333, 0.6667, 0.4233], ["N", 0.8333, 0.1667, 0.4233], ["Ga", 0.0, 0.5, 0.3811], ["Ga", 0.1667, 0.8333, 0.3811], ["Ga", 0.0, 0.0, 0.3811], ["Ga", 0.1667, 0.3333, 0.3811], ["Ga", 0.3333, 0.6667, 0.3811], ["Ga", 0.3333, 0.1667, 0.3811], ["Ga", 0.5, 0.5, 0.3811], ["Ga", 0.6667, 0.8333, 0.3811], ["Ga", 0.5, 0.0, 0.3811], ["Ga", 0.6667, 0.3333, 0.3811], ["Ga", 0.8333, 0.6667, 0.3811], ["Ga", 0.8333, 0.1667, 0.3811], ["N", 0.1667, 0.6667, 0.3673], ["N", 0.3333, 1.0, 0.3673], ["N", 0.1667, 0.1667, 0.3673], ["N", 0.3333, 0.5, 0.3673], ["N", 0.5, 0.8333, 0.3673], ["N", 0.5, 0.3333, 0.3673], ["N", 0.6667, 0.6667, 0.3673], ["N", 0.8333, 1.0, 0.3673], ["N", 0.6667, 0.1667, 0.3673], ["N", 0.8333, 0.5, 0.3673], ["N", 0.0, 0.8333, 0.3673], ["N", 1.0, 0.3333, 0.3673], ["H", 0.3333, 1.0, 0.3453], ["H", 0.1667, 0.1667, 0.3453], ["H", 0.3333, 0.5, 0.3453], ["H", 0.5, 0.8333, 0.3453], ["H", 0.6667, 0.6667, 0.3453], ["H", 0.6667, 0.1667, 0.3453], ["H", 0.8333, 0.5, 0.3453], ["H", 0.0, 0.8333, 0.3453], ["H", 1.0, 0.3333, 0.3453], ["Ga", 0.995, 0.4991, 0.0023], ["Ga", 0.1585, 0.8287, 0.0001], ["Ga", 0.994, 0.995, 0.001], ["Ga", 0.1635, 0.3243, 0.9966], ["Ga", 0.3215, 0.6575, 0.0019], ["Ga", 0.3329, 0.1661, 0.0014], ["Ga", 0.4915, 0.5012, 0.9981], ["Ga", 0.6638, 0.8341, 0.0012], ["Ga", 0.4912, 0.9912, 0.9976], ["Ga", 0.6601, 0.3295, 0.0018], ["Ga", 0.8217, 0.6609, 0.9994], ["Ga", 0.8286, 0.1644, 0.0013], ["N", 0.1597, 0.6651, 0.0153], ["N", 0.328, 0.9957, 0.0129], ["N", 0.1628, 0.1614, 0.0138], ["N", 0.3244, 0.491, 0.0137], ["N", 0.4918, 0.8267, 0.0132], ["N", 0.4982, 0.3381, 0.014], ["N", 0.6572, 0.6636, 0.0142], ["N", 0.8302, 0.0001, 0.0145], ["N", 0.657, 0.1585, 0.0136], ["N", 0.8269, 0.4977, 0.0145], ["N", 0.9906, 0.8267, 0.0136], ["N", 0.0009, 0.3321, 0.0128], ["Ga", 0.166, 0.6668, 0.0568], ["Ga", 0.3331, 0.9992, 0.0555], ["Ga", 0.1663, 0.1667, 0.0558], ["Ga", 0.3324, 0.4979, 0.0557], ["Ga", 0.4991, 0.8329, 0.0557], ["Ga", 0.5002, 0.3351, 0.0561], ["Ga", 0.6651, 0.6656, 0.0559], ["Ga", 0.8332, 1.0, 0.0564], ["Ga", 0.6649, 0.1649, 0.0559], ["Ga", 0.8325, 0.5004, 0.0564], ["Ga", 0.9986, 0.8321, 0.0558], ["Ga", 0.0016, 0.3334, 0.0556], ["N", 0.0, 0.5, 0.0698], ["N", 0.1667, 0.8333, 0.0698], ["N", 0.0, 0.0, 0.0698], ["N", 0.1667, 0.3333, 0.0698], ["N", 0.3333, 0.6667, 0.0698], ["N", 0.3333, 0.1667, 0.0698], ["N", 0.5, 0.5, 0.0698], ["N", 0.6667, 0.8333, 0.0698], ["N", 0.5, 0.0, 0.0698], ["N", 0.6667, 0.3333, 0.0698], ["N", 0.8333, 0.6667, 0.0698], ["N", 0.8333, 0.1667, 0.0698], ["Ga", 0.0, 0.5, 0.112], ["Ga", 0.1667, 0.8333, 0.112], ["Ga", 0.0, 0.0, 0.112], ["Ga", 0.1667, 0.3333, 0.112], ["Ga", 0.3333, 0.6667, 0.112], ["Ga", 0.3333, 0.1667, 0.112], ["Ga", 0.5, 0.5, 0.112], ["Ga", 0.6667, 0.8333, 0.112], ["Ga", 0.5, 0.0, 0.112], ["Ga", 0.6667, 0.3333, 0.112], ["Ga", 0.8333, 0.6667, 0.112], ["Ga", 0.8333, 0.1667, 0.112], ["N", 0.1667, 0.6667, 0.1258], ["N", 0.3333, 1.0, 0.1258], ["N", 0.1667, 0.1667, 0.1258], ["N", 0.3333, 0.5, 0.1258], ["N", 0.5, 0.8333, 0.1258], ["N", 0.5, 0.3333, 0.1258], ["N", 0.6667, 0.6667, 0.1258], ["N", 0.8333, 1.0, 0.1258], ["N", 0.6667, 0.1667, 0.1258], ["N", 0.8333, 0.5, 0.1258], ["N", 0.0, 0.8333, 0.1258], ["N", 1.0, 0.3333, 0.1258], ["Ga", 0.1667, 0.6667, 0.1681], ["Ga", 0.3333, 1.0, 0.1681], ["Ga", 0.1667, 0.1667, 0.1681], ["Ga", 0.3333, 0.5, 0.1681], ["Ga", 0.5, 0.8333, 0.1681], ["Ga", 0.5, 0.3333, 0.1681], ["Ga", 0.6667, 0.6667, 0.1681], ["Ga", 0.8333, 1.0, 0.1681], ["Ga", 0.6667, 0.1667, 0.1681], ["Ga", 0.8333, 0.5, 0.1681], ["Ga", 0.0, 0.8333, 0.1681], ["Ga", 1.0, 0.3333, 0.1681], ["N", 0.0, 0.5, 0.1819], ["N", 0.1667, 0.8333, 0.1819], ["N", 0.0, 0.0, 0.1819], ["N", 0.1667, 0.3333, 0.1819], ["N", 0.3333, 0.6667, 0.1819], ["N", 0.3333, 0.1667, 0.1819], ["N", 0.5, 0.5, 0.1819], ["N", 0.6667, 0.8333, 0.1819], ["N", 0.5, 0.0, 0.1819], ["N", 0.6667, 0.3333, 0.1819], ["N", 0.8333, 0.6667, 0.1819], ["N", 0.8333, 0.1667, 0.1819], ["Ga", 0.0, 0.5, 0.2241], ["Ga", 0.1667, 0.8333, 0.2241], ["Ga", 0.0, 0.0, 0.2241], ["Ga", 0.1667, 0.3333, 0.2241], ["Ga", 0.3333, 0.6667, 0.2241], ["Ga", 0.3333, 0.1667, 0.2241], ["Ga", 0.5, 0.5, 0.2241], ["Ga", 0.6667, 0.8333, 0.2241], ["Ga", 0.5, 0.0, 0.2241], ["Ga", 0.6667, 0.3333, 0.2241], ["Ga", 0.8333, 0.6667, 0.2241], ["Ga", 0.8333, 0.1667, 0.2241], ["N", 0.1667, 0.6667, 0.2379], ["N", 0.3333, 1.0, 0.2379], ["N", 0.1667, 0.1667, 0.2379], ["N", 0.3333, 0.5, 0.2379], ["N", 0.5, 0.8333, 0.2379], ["N", 0.5, 0.3333, 0.2379], ["N", 0.6667, 0.6667, 0.2379], ["N", 0.8333, 1.0, 0.2379], ["N", 0.6667, 0.1667, 0.2379], ["N", 0.8333, 0.5, 0.2379], ["N", 0.0, 0.8333, 0.2379], ["N", 1.0, 0.3333, 0.2379], ["H", 0.3333, 1.0, 0.2599], ["H", 0.1667, 0.1667, 0.2599], ["H", 0.3333, 0.5, 0.2599], ["H", 0.5, 0.8333, 0.2599], ["H", 0.6667, 0.6667, 0.2599], ["H", 0.6667, 0.1667, 0.2599], ["H", 0.8333, 0.5, 0.2599], ["H", 0.0, 0.8333, 0.2599], ["H", 1.0, 0.3333, 0.2599], ["O", 0.485, 0.9626, 0.691], ["O", 0.5213, 0.3664, 0.9119], ["Ta", 0.6285, 0.478, 0.7734], ["O", 0.6023, 0.1918, 0.8595], ["Ta", 0.3038, 0.5715, 0.9287], ["O", 0.6305, 0.3381, 0.7983], ["O", 0.0089, 0.9392, 0.8995], ["Ta", 0.6184, 0.3576, 0.8787], ["O", 0.9575, 0.2198, 0.6681], ["O", 0.465, 0.9487, 0.9587], ["O", 0.4838, 0.7314, 0.9221], ["O", 0.7279, 0.5062, 0.6998], ["O", 0.3799, 0.2069, 0.9631], ["O", 0.8408, 0.953, 0.7584], ["Ta", 0.5534, 0.8169, 0.8448], ["O", 0.75, 0.5255, 0.8661], ["O", 0.0432, 0.6373, 0.8164], ["O", 0.0451, 0.0338, 0.6456], ["O", 0.2426, 0.3306, 0.8156], ["Sc", 0.3695, 0.5198, 0.674], ["Ta", 0.7532, 0.2876, 0.7781], ["O", 0.3555, 0.9068, 0.7462], ["N", 0.4617, 0.5184, 0.9542], ["O", 0.1458, 0.4651, 0.8522], ["Ta", 0.6612, 0.1272, 0.7099], ["O", 0.5042, 0.9069, 0.8757], ["Ta", 0.4584, 0.9146, 0.919], ["O", 0.8393, 0.1922, 0.9619], ["O", 0.4549, 0.3814, 0.6886], ["Ta", 0.9882, 0.4159, 0.681], ["O", 0.2665, 0.7297, 0.9159], ["O", 0.458, 0.3423, 0.8563], ["N", 0.7443, 0.6828, 0.767], ["N", 0.899, 0.783, 0.831], ["Ta", 0.7095, 0.8312, 0.7335], ["O", 0.9532, 0.4975, 0.9618], ["Ta", 0.0719, 0.3519, 0.8863], ["O", 0.1108, 0.8116, 0.8648], ["O", 0.9515, 0.0534, 0.8102], ["Ta", 0.083, 0.4907, 0.8143], ["O", 0.5132, 0.5212, 0.6431], ["O", 0.7053, 0.9679, 0.707], ["O", 0.7381, 0.9912, 0.8558], ["Ta", 0.0857, 0.8218, 0.8242], ["O", 0.1826, 0.2872, 0.957], ["Sc", 0.8817, 0.7334, 0.8782], ["O", 0.7835, 0.2674, 0.6865], ["Ta", 0.0463, 0.0815, 0.9266], ["N", 0.7926, 0.4649, 0.7559], ["O", 0.1292, 0.7906, 0.9613], ["O", 0.1687, 0.451, 0.6888], ["Ta", 0.1964, 0.923, 0.7583], ["O", 0.5483, 0.8182, 0.7575], ["O", 0.8096, 0.7575, 0.7144], ["O", 0.997, 0.485, 0.6449], ["Ta", 0.3504, 0.9955, 0.6632], ["O", 0.6765, 0.8218, 0.8135], ["O", 0.6855, 0.8436, 0.9616], ["Ta", 0.1161, 0.1497, 0.8292], ["O", 0.1992, 0.0405, 0.8377], ["O", 0.7927, 0.6284, 0.6446], ["Ta", 0.8687, 0.6176, 0.7277], ["O", 0.2342, 0.1581, 0.9128], ["O", 0.3597, 0.1442, 0.6424], ["N", 0.0808, 0.4748, 0.9164], ["O", 0.5402, 0.2014, 0.7176], ["O", 0.5025, 0.9889, 0.6412], ["Ta", 0.8184, 0.324, 0.9419], ["Ta", 0.3815, 0.2322, 0.7176], ["O", 0.4838, 0.3838, 0.7469], ["O", 0.6491, 0.338, 0.6441], ["O", 0.4339, 0.8212, 0.8172], ["O", 0.3614, 0.0005, 0.906], ["O", 0.199, 0.8464, 0.6457], ["O", 0.9915, 0.9919, 0.9614], ["O", 0.7274, 0.7246, 0.9038], ["Ta", 0.4586, 0.897, 0.7786], ["O", 0.0528, 0.7762, 0.7368], ["Sc", 0.2112, 0.0014, 0.883], ["O", 0.2694, 0.113, 0.7508], ["Ta", 0.3656, 0.3236, 0.937], ["N", 0.3832, 0.689, 0.6484], ["O", 0.2222, 0.5547, 0.7897], ["Ta", 0.1082, 0.1938, 0.6678], ["N", 0.9131, 0.337, 0.7989], ["O", 0.2457, 0.593, 0.9653], ["O", 0.9725, 0.5417, 0.7061], ["O", 0.9653, 0.1814, 0.9135], ["Ta", 0.6496, 0.6882, 0.9401], ["Ta", 0.8378, 0.8445, 0.7957], ["O", 0.2616, 0.8868, 0.7947], ["O", 0.2785, 0.4146, 0.9053], ["Ta", 0.5352, 0.8327, 0.6691], ["Ta", 0.707, 0.1169, 0.8764], ["O", 0.2276, 0.3379, 0.6425], ["O", 0.7437, 0.3252, 0.9049], ["N", 0.4691, 0.6275, 0.8556], ["O", 0.7649, 0.1921, 0.7434], ["O", 0.1965, 0.2098, 0.703], ["O", 0.9569, 0.6596, 0.9101], ["O", 0.6855, 0.8768, 0.6442], ["O", 0.676, 0.3191, 0.962], ["O", 0.0496, 0.901, 0.7861], ["Ta", 0.6428, 0.4792, 0.6639], ["Ta", 0.0787, 0.6496, 0.9338], ["O", 0.524, 0.6949, 0.6959], ["O", 0.6582, 0.0644, 0.9155], ["O", 0.0974, 0.1987, 0.8656], ["O", 0.7662, 0.6412, 0.961], ["O", 0.592, 0.0785, 0.785], ["Ta", 0.417, 0.4617, 0.8354], ["O", 0.8893, 0.2714, 0.8699], ["O", 0.2969, 0.0471, 0.6971], ["O", 0.5362, 0.5182, 0.8052]]}, "structure_after_r2scan": {"lattice_angstrom": [[9.567, 5.524, 0.0], [-9.567, 5.524, 0.0], [0.0, 0.0, 46.363]], "sites_fractional": [["Ga", 0.0025, 0.506, 0.6053], ["Ga", 0.1712, 0.8369, 0.6059], ["Ga", 0.0075, 0.0058, 0.6064], ["Ga", 0.1775, 0.34, 0.6026], ["Ga", 0.3393, 0.6736, 0.6077], ["Ga", 0.3398, 0.1704, 0.604], ["Ga", 0.503, 0.5088, 0.6036], ["Ga", 0.6705, 0.8406, 0.6056], ["Ga", 0.5042, 0.0022, 0.6031], ["Ga", 0.6686, 0.3376, 0.6056], ["Ga", 0.8315, 0.6679, 0.6065], ["Ga", 0.8486, 0.1759, 0.6095], ["N", 0.1709, 0.6707, 0.5924], ["N", 0.3361, 0.0021, 0.5901], ["N", 0.1725, 0.1695, 0.5907], ["N", 0.3379, 0.5088, 0.5905], ["N", 0.5036, 0.8359, 0.5904], ["N", 0.5038, 0.3397, 0.591], ["N", 0.6712, 0.6754, 0.591], ["N", 0.8413, 0.0084, 0.593], ["N", 0.6777, 0.1732, 0.5937], ["N", 0.8351, 0.5036, 0.5915], ["N", 0.0016, 0.8355, 0.5934], ["N", 0.0073, 0.3401, 0.5922], ["Ga", 0.168, 0.6675, 0.5499], ["Ga", 0.3333, 0.9998, 0.5488], ["Ga", 0.1673, 0.1664, 0.5489], ["Ga", 0.3343, 0.5022, 0.5488], ["Ga", 0.5, 0.8326, 0.5491], ["Ga", 0.5004, 0.3341, 0.5491], ["Ga", 0.6677, 0.6684, 0.5493], ["Ga", 0.8344, 0.0017, 0.5502], ["Ga", 0.6694, 0.168, 0.5502], ["Ga", 0.8334, 0.5008, 0.5495], ["Ga", 1.0, 0.8334, 0.5502], ["Ga", 0.9999, 0.3337, 0.5496], ["N", 0.0, 0.5, 0.5353], ["N", 0.1667, 0.8333, 0.5353], ["N", 0.0, 0.0, 0.5353], ["N", 0.1667, 0.3333, 0.5353], ["N", 0.3333, 0.6667, 0.5353], ["N", 0.3333, 0.1667, 0.5353], ["N", 0.5, 0.5, 0.5353], ["N", 0.6667, 0.8333, 0.5353], ["N", 0.5, 0.0, 0.5353], ["N", 0.6667, 0.3333, 0.5353], ["N", 0.8333, 0.6667, 0.5353], ["N", 0.8333, 0.1667, 0.5353], ["Ga", 0.0, 0.5, 0.4931], ["Ga", 0.1667, 0.8333, 0.4931], ["Ga", 0.0, 0.0, 0.4931], ["Ga", 0.1667, 0.3333, 0.4931], ["Ga", 0.3333, 0.6667, 0.4931], ["Ga", 0.3333, 0.1667, 0.4931], ["Ga", 0.5, 0.5, 0.4931], ["Ga", 0.6667, 0.8333, 0.4931], ["Ga", 0.5, 0.0, 0.4931], ["Ga", 0.6667, 0.3333, 0.4931], ["Ga", 0.8333, 0.6667, 0.4931], ["Ga", 0.8333, 0.1667, 0.4931], ["N", 0.1667, 0.6667, 0.4793], ["N", 0.3333, 1.0, 0.4793], ["N", 0.1667, 0.1667, 0.4793], ["N", 0.3333, 0.5, 0.4793], ["N", 0.5, 0.8333, 0.4793], ["N", 0.5, 0.3333, 0.4793], ["N", 0.6667, 0.6667, 0.4793], ["N", 0.8333, 1.0, 0.4793], ["N", 0.6667, 0.1667, 0.4793], ["N", 0.8333, 0.5, 0.4793], ["N", 0.0, 0.8333, 0.4793], ["N", 1.0, 0.3333, 0.4793], ["Ga", 0.1667, 0.6667, 0.4371], ["Ga", 0.3333, 1.0, 0.4371], ["Ga", 0.1667, 0.1667, 0.4371], ["Ga", 0.3333, 0.5, 0.4371], ["Ga", 0.5, 0.8333, 0.4371], ["Ga", 0.5, 0.3333, 0.4371], ["Ga", 0.6667, 0.6667, 0.4371], ["Ga", 0.8333, 1.0, 0.4371], ["Ga", 0.6667, 0.1667, 0.4371], ["Ga", 0.8333, 0.5, 0.4371], ["Ga", 0.0, 0.8333, 0.4371], ["Ga", 1.0, 0.3333, 0.4371], ["N", 0.0, 0.5, 0.4233], ["N", 0.1667, 0.8333, 0.4233], ["N", 0.0, 0.0, 0.4233], ["N", 0.1667, 0.3333, 0.4233], ["N", 0.3333, 0.6667, 0.4233], ["N", 0.3333, 0.1667, 0.4233], ["N", 0.5, 0.5, 0.4233], ["N", 0.6667, 0.8333, 0.4233], ["N", 0.5, 0.0, 0.4233], ["N", 0.6667, 0.3333, 0.4233], ["N", 0.8333, 0.6667, 0.4233], ["N", 0.8333, 0.1667, 0.4233], ["Ga", 0.0, 0.5, 0.3811], ["Ga", 0.1667, 0.8333, 0.3811], ["Ga", 0.0, 0.0, 0.3811], ["Ga", 0.1667, 0.3333, 0.3811], ["Ga", 0.3333, 0.6667, 0.3811], ["Ga", 0.3333, 0.1667, 0.3811], ["Ga", 0.5, 0.5, 0.3811], ["Ga", 0.6667, 0.8333, 0.3811], ["Ga", 0.5, 0.0, 0.3811], ["Ga", 0.6667, 0.3333, 0.3811], ["Ga", 0.8333, 0.6667, 0.3811], ["Ga", 0.8333, 0.1667, 0.3811], ["N", 0.1667, 0.6667, 0.3673], ["N", 0.3333, 1.0, 0.3673], ["N", 0.1667, 0.1667, 0.3673], ["N", 0.3333, 0.5, 0.3673], ["N", 0.5, 0.8333, 0.3673], ["N", 0.5, 0.3333, 0.3673], ["N", 0.6667, 0.6667, 0.3673], ["N", 0.8333, 1.0, 0.3673], ["N", 0.6667, 0.1667, 0.3673], ["N", 0.8333, 0.5, 0.3673], ["N", 0.0, 0.8333, 0.3673], ["N", 1.0, 0.3333, 0.3673], ["H", 0.3333, 1.0, 0.3453], ["H", 0.1667, 0.1667, 0.3453], ["H", 0.3333, 0.5, 0.3453], ["H", 0.5, 0.8333, 0.3453], ["H", 0.6667, 0.6667, 0.3453], ["H", 0.6667, 0.1667, 0.3453], ["H", 0.8333, 0.5, 0.3453], ["H", 0.0, 0.8333, 0.3453], ["H", 1.0, 0.3333, 0.3453], ["Ga", 0.9952, 0.4947, 0.9995], ["Ga", 0.1592, 0.8267, 1.0], ["Ga", 0.9955, 0.9954, 0.0011], ["Ga", 0.1654, 0.3236, 0.9959], ["Ga", 0.322, 0.6562, 0.0011], ["Ga", 0.3344, 0.1666, 0.0011], ["Ga", 0.4942, 0.5024, 0.998], ["Ga", 0.6657, 0.8344, 0.0016], ["Ga", 0.4946, 0.9929, 0.9977], ["Ga", 0.6607, 0.3281, 0.0018], ["Ga", 0.8242, 0.6616, 0.9992], ["Ga", 0.8305, 0.163, 0.0015], ["N", 0.1589, 0.6609, 0.0145], ["N", 0.3293, 0.9952, 0.0125], ["N", 0.1648, 0.1618, 0.0137], ["N", 0.3259, 0.4908, 0.0133], ["N", 0.4923, 0.8262, 0.0129], ["N", 0.5002, 0.3384, 0.0141], ["N", 0.6599, 0.6639, 0.0143], ["N", 0.832, 0.9994, 0.0151], ["N", 0.6597, 0.159, 0.014], ["N", 0.8301, 0.4969, 0.0132], ["N", 0.9926, 0.827, 0.0135], ["N", 0.0028, 0.3317, 0.0125], ["Ga", 0.1654, 0.6658, 0.0562], ["Ga", 0.3331, 0.9992, 0.0553], ["Ga", 0.1665, 0.167, 0.0557], ["Ga", 0.3324, 0.4978, 0.0554], ["Ga", 0.4988, 0.8326, 0.0555], ["Ga", 0.5004, 0.3353, 0.056], ["Ga", 0.6653, 0.6656, 0.0559], ["Ga", 0.8334, 0.0, 0.0566], ["Ga", 0.6653, 0.165, 0.056], ["Ga", 0.8335, 0.5004, 0.0557], ["Ga", 0.9988, 0.8323, 0.0557], ["Ga", 0.0021, 0.334, 0.0552], ["N", 0.0, 0.5, 0.0698], ["N", 0.1667, 0.8333, 0.0698], ["N", 0.0, 0.0, 0.0698], ["N", 0.1667, 0.3333, 0.0698], ["N", 0.3333, 0.6667, 0.0698], ["N", 0.3333, 0.1667, 0.0698], ["N", 0.5, 0.5, 0.0698], ["N", 0.6667, 0.8333, 0.0698], ["N", 0.5, 0.0, 0.0698], ["N", 0.6667, 0.3333, 0.0698], ["N", 0.8333, 0.6667, 0.0698], ["N", 0.8333, 0.1667, 0.0698], ["Ga", 0.0, 0.5, 0.112], ["Ga", 0.1667, 0.8333, 0.112], ["Ga", 0.0, 0.0, 0.112], ["Ga", 0.1667, 0.3333, 0.112], ["Ga", 0.3333, 0.6667, 0.112], ["Ga", 0.3333, 0.1667, 0.112], ["Ga", 0.5, 0.5, 0.112], ["Ga", 0.6667, 0.8333, 0.112], ["Ga", 0.5, 0.0, 0.112], ["Ga", 0.6667, 0.3333, 0.112], ["Ga", 0.8333, 0.6667, 0.112], ["Ga", 0.8333, 0.1667, 0.112], ["N", 0.1667, 0.6667, 0.1258], ["N", 0.3333, 1.0, 0.1258], ["N", 0.1667, 0.1667, 0.1258], ["N", 0.3333, 0.5, 0.1258], ["N", 0.5, 0.8333, 0.1258], ["N", 0.5, 0.3333, 0.1258], ["N", 0.6667, 0.6667, 0.1258], ["N", 0.8333, 1.0, 0.1258], ["N", 0.6667, 0.1667, 0.1258], ["N", 0.8333, 0.5, 0.1258], ["N", 0.0, 0.8333, 0.1258], ["N", 1.0, 0.3333, 0.1258], ["Ga", 0.1667, 0.6667, 0.1681], ["Ga", 0.3333, 1.0, 0.1681], ["Ga", 0.1667, 0.1667, 0.1681], ["Ga", 0.3333, 0.5, 0.1681], ["Ga", 0.5, 0.8333, 0.1681], ["Ga", 0.5, 0.3333, 0.1681], ["Ga", 0.6667, 0.6667, 0.1681], ["Ga", 0.8333, 1.0, 0.1681], ["Ga", 0.6667, 0.1667, 0.1681], ["Ga", 0.8333, 0.5, 0.1681], ["Ga", 0.0, 0.8333, 0.1681], ["Ga", 1.0, 0.3333, 0.1681], ["N", 0.0, 0.5, 0.1819], ["N", 0.1667, 0.8333, 0.1819], ["N", 0.0, 0.0, 0.1819], ["N", 0.1667, 0.3333, 0.1819], ["N", 0.3333, 0.6667, 0.1819], ["N", 0.3333, 0.1667, 0.1819], ["N", 0.5, 0.5, 0.1819], ["N", 0.6667, 0.8333, 0.1819], ["N", 0.5, 0.0, 0.1819], ["N", 0.6667, 0.3333, 0.1819], ["N", 0.8333, 0.6667, 0.1819], ["N", 0.8333, 0.1667, 0.1819], ["Ga", 0.0, 0.5, 0.2241], ["Ga", 0.1667, 0.8333, 0.2241], ["Ga", 0.0, 0.0, 0.2241], ["Ga", 0.1667, 0.3333, 0.2241], ["Ga", 0.3333, 0.6667, 0.2241], ["Ga", 0.3333, 0.1667, 0.2241], ["Ga", 0.5, 0.5, 0.2241], ["Ga", 0.6667, 0.8333, 0.2241], ["Ga", 0.5, 0.0, 0.2241], ["Ga", 0.6667, 0.3333, 0.2241], ["Ga", 0.8333, 0.6667, 0.2241], ["Ga", 0.8333, 0.1667, 0.2241], ["N", 0.1667, 0.6667, 0.2379], ["N", 0.3333, 1.0, 0.2379], ["N", 0.1667, 0.1667, 0.2379], ["N", 0.3333, 0.5, 0.2379], ["N", 0.5, 0.8333, 0.2379], ["N", 0.5, 0.3333, 0.2379], ["N", 0.6667, 0.6667, 0.2379], ["N", 0.8333, 1.0, 0.2379], ["N", 0.6667, 0.1667, 0.2379], ["N", 0.8333, 0.5, 0.2379], ["N", 0.0, 0.8333, 0.2379], ["N", 1.0, 0.3333, 0.2379], ["H", 0.3333, 1.0, 0.2599], ["H", 0.1667, 0.1667, 0.2599], ["H", 0.3333, 0.5, 0.2599], ["H", 0.5, 0.8333, 0.2599], ["H", 0.6667, 0.6667, 0.2599], ["H", 0.6667, 0.1667, 0.2599], ["H", 0.8333, 0.5, 0.2599], ["H", 0.0, 0.8333, 0.2599], ["H", 1.0, 0.3333, 0.2599], ["O", 0.4683, 0.96, 0.6921], ["O", 0.5344, 0.3696, 0.9118], ["Ta", 0.6105, 0.4785, 0.776], ["O", 0.6243, 0.21, 0.8577], ["Ta", 0.3218, 0.5855, 0.9274], ["O", 0.6217, 0.3475, 0.801], ["O", 0.016, 0.9548, 0.9009], ["Ta", 0.6264, 0.3716, 0.8765], ["O", 0.9223, 0.2203, 0.65], ["O", 0.482, 0.9661, 0.9584], ["O", 0.5003, 0.7452, 0.9219], ["O", 0.7259, 0.5149, 0.7002], ["O", 0.3847, 0.2139, 0.9633], ["O", 0.8368, 0.9523, 0.7596], ["Ta", 0.5699, 0.8332, 0.8464], ["O", 0.7583, 0.541, 0.8659], ["O", 0.0638, 0.638, 0.8232], ["O", 0.0401, 0.0496, 0.6457], ["O", 0.247, 0.3116, 0.8113], ["Sc", 0.3553, 0.515, 0.6735], ["Ta", 0.7425, 0.2949, 0.7796], ["O", 0.3654, 0.9324, 0.7479], ["N", 0.4695, 0.5242, 0.9546], ["O", 0.198, 0.4622, 0.8471], ["Ta", 0.6394, 0.1283, 0.7105], ["O", 0.5274, 0.9277, 0.8779], ["Ta", 0.4663, 0.9305, 0.9184], ["O", 0.8416, 0.1805, 0.9623], ["O", 0.4483, 0.394, 0.6895], ["Ta", 0.962, 0.4306, 0.6805], ["O", 0.283, 0.7526, 0.9187], ["O", 0.4647, 0.3641, 0.8563], ["N", 0.7563, 0.681, 0.7701], ["N", 0.9159, 0.7946, 0.8325], ["Ta", 0.6969, 0.8456, 0.7349], ["O", 0.955, 0.4733, 0.9574], ["Ta", 0.0967, 0.3595, 0.8835], ["O", 0.1204, 0.8234, 0.8678], ["O", 0.9526, 0.0586, 0.8097], ["Ta", 0.0901, 0.4877, 0.8137], ["O", 0.5031, 0.5228, 0.6433], ["O", 0.6962, 0.9749, 0.7079], ["O", 0.7572, 0.0153, 0.8565], ["Ta", 0.101, 0.8263, 0.827], ["O", 0.1832, 0.2851, 0.9563], ["Sc", 0.8954, 0.7474, 0.8798], ["O", 0.7822, 0.2655, 0.6887], ["Ta", 0.053, 0.0982, 0.9283], ["N", 0.7713, 0.459, 0.7558], ["O", 0.1235, 0.7767, 0.9619], ["O", 0.118, 0.4107, 0.6862], ["Ta", 0.1946, 0.9297, 0.7582], ["O", 0.543, 0.8253, 0.76], ["O", 0.7826, 0.7541, 0.7168], ["O", 0.9833, 0.5095, 0.6447], ["Ta", 0.3378, 0.9995, 0.6642], ["O", 0.6886, 0.8281, 0.8156], ["O", 0.6931, 0.848, 0.9624], ["Ta", 0.1255, 0.1402, 0.8266], ["O", 0.2211, 0.0418, 0.838], ["O", 0.784, 0.6372, 0.645], ["Ta", 0.8513, 0.626, 0.7308], ["O", 0.2387, 0.1657, 0.9143], ["O", 0.36, 0.1506, 0.6429], ["N", 0.1225, 0.504, 0.9096], ["O", 0.5253, 0.2107, 0.7132], ["O", 0.4877, 0.9838, 0.6422], ["Ta", 0.7954, 0.293, 0.9404], ["Ta", 0.3615, 0.237, 0.7168], ["O", 0.4713, 0.382, 0.7478], ["O", 0.6494, 0.3486, 0.6454], ["O", 0.4396, 0.8263, 0.82], ["O", 0.3768, 0.0222, 0.9053], ["O", 0.1881, 0.8531, 0.646], ["O", 0.9939, 0.9961, 0.9616], ["O", 0.7371, 0.7344, 0.9042], ["Ta", 0.4543, 0.9069, 0.7819], ["O", 0.0422, 0.7831, 0.7387], ["Sc", 0.2177, 0.0194, 0.8833], ["O", 0.2562, 0.1178, 0.7506], ["Ta", 0.3804, 0.3323, 0.9361], ["N", 0.3624, 0.6816, 0.6483], ["O", 0.2136, 0.5568, 0.7863], ["Ta", 0.0803, 0.2089, 0.6661], ["N", 0.9102, 0.3503, 0.7979], ["O", 0.2517, 0.5927, 0.9639], ["O", 0.9687, 0.556, 0.7074], ["O", 0.9778, 0.2022, 0.9111], ["Ta", 0.6582, 0.6954, 0.9402], ["Ta", 0.8475, 0.8506, 0.7972], ["O", 0.2592, 0.8789, 0.7947], ["O", 0.3004, 0.4228, 0.9054], ["Ta", 0.5145, 0.8291, 0.6684], ["Ta", 0.7364, 0.1491, 0.8759], ["O", 0.2196, 0.3405, 0.6423], ["O", 0.7654, 0.3446, 0.9023], ["N", 0.4878, 0.6451, 0.8575], ["O", 0.726, 0.1789, 0.7457], ["O", 0.1847, 0.2217, 0.7], ["O", 0.9633, 0.6613, 0.9104], ["O", 0.6665, 0.8693, 0.6447], ["O", 0.6676, 0.3061, 0.9619], ["O", 0.0657, 0.9187, 0.7893], ["Ta", 0.6374, 0.488, 0.6646], ["Ta", 0.0826, 0.6433, 0.9331], ["O", 0.4992, 0.6938, 0.6959], ["O", 0.6781, 0.0996, 0.9161], ["O", 0.1216, 0.2006, 0.8638], ["O", 0.7711, 0.6428, 0.9609], ["O", 0.5845, 0.0852, 0.7908], ["Ta", 0.3998, 0.4722, 0.8374], ["O", 0.923, 0.3031, 0.8653], ["O", 0.2774, 0.0482, 0.6979], ["O", 0.5111, 0.5253, 0.805]]}, "definitions": "The barrier for holes is the channel's valence edge less the insulator's, and that for electrons is the insulator's conduction edge less the channel's. By our own rule, the glass's valence edge passes over one filled level for every 20 anions, which in oxides usually puts it 0.2 to 0.7 eV under the highest, and with nitrogen can put it further. Its conduction edge passes over up to as many empty levels that are spread over fewer than ten atoms.", "run_times": ["r²SCAN and HSE06 on the channel's crystal (4 atoms): 11 s on 16 vCPUs (Intel Xeon).", "melt, quench and vibrations of the glass with PET-MAD, 6 runs (99 atoms): 1,465 to 2,096 s each on 4 vCPUs (AMD EPYC, Intel Xeon).", "r²SCAN relaxation of the glass in the DFT code, 6 runs (99 atoms): 204 to 441 s each on 16 vCPUs (AMD EPYC, Intel Xeon).", "levels of the glass in the DFT code, once with HSE06 and twice with dielectric-dependent PBE0, 6 runs (99 atoms): 204 to 468 s each on 16 vCPUs (AMD EPYC, Intel Xeon).", "melt and quench of the insulator on the channel with PET-MAD, 10 runs (282 atoms): 781 to 1,865 s each on 16 vCPUs (AMD EPYC, Intel Xeon).", "r²SCAN relaxation of the stack in the DFT code, 10 runs (372 atoms): 482 to 1,042 s each on 16 vCPUs (AMD EPYC, Intel Xeon)."]}